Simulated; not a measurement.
{"formula": "Mg3As2", "space_group": "Ia-3", "property": "point defect", "of": {"defect": "O on As's site", "site": ["As", "24d", 0.2722, 0, 0.25]}, "method": {"name": "HSE06 supercell at one k-point, with the atoms held where r²SCAN left them after a search in PBEsol, and corrected for its size", "program": "VASP 6.6.1, with our DFT code for the band gap and the permittivities, and pydefect 0.10.1 for the correction"}, "notes": ["Charges from +1 to −1 were calculated, in a supercell of 80 atoms whose images lie 12.4 Å apart. There, at one mean-value k-point, away from Γ, VASP relaxed twelve defect structures with PBEsol, and then, with r²SCAN, the best at each charge that the defect held. A relaxation stops, often at its first step in the second functional, once it is predicted to gain under 4 meV more in the first or 8 meV in the second, and that gain is counted. One that runs out of steps may have up to 50 meV left. The size correction (after Kumagai and Oba) uses a static permittivity of 11.7. Of two sites it is on the one that is lowest at a charge of +1, by 0.60 eV in PBEsol. Its other charges were started only there, and on another site its levels may differ.", "Only the nearest neighbours are listed, so longer bonds may be left out.", "The remaining notes are on the crystal's structure and ground state.", "The gap in r²SCAN is typically 20 to 30% too narrow, by our tests."], "caution": "Some of these results are doubtful; see the notes after them.", "values": {"host_band_gap_eV": 2.05, "stable_charges": [1, 0, -1], "transition_levels": [{"charges": "+1/0", "above_valence_band_eV": 1.63, "below_conduction_band_eV": 0.42}, {"charges": "0/-1", "above_valence_band_eV": 1.72, "below_conduction_band_eV": 0.33}]}, "structure": {"cell": {"a": 12.362}, "sites": [["Mg", "48e", 0.105, 0.1357, 0.6295], ["As", "8a", 0, 0, 0], ["As", "24d", 0.2722, 0, 0.25]], "relaxed_in": "r²SCAN", "starting_structure": "a calculated one from the Materials Project"}, "ground_state": {"method": "r²SCAN", "program": "our DFT code", "energy_above_hull_meV_per_atom": 0, "magnetic_order": "none"}, "notes_on_the_results": {"notes": ["VASP then ran HSE06 on three of the defect's structures and on the perfect cell, with the atoms held. Those are the states that were stable in r²SCAN or might become so, and the hybrid hasn't tested any other charge. The valence-band top is the perfect cell's highest level, moved by r²SCAN's step from its k-point to the true top, and the gap of 2.1 eV is HSE06's by our DFT code.", "As the Fermi level rises through the gap, the defect's charge goes from +1 to 0, then −1. (+1/0) lies 1.63 eV above the valence-band top and 0.42 eV below the conduction-band bottom. (0/−1) lies 1.72 eV above the valence-band top and 0.33 eV below the conduction-band bottom.", "Counting from the valence-band top, the study from r²SCAN's energies, in the same gap, has (+1/0) at 1.59 eV; (0/−1) at 1.81 eV.", "At a charge of +1, it has 4 Mg at 2.09 to 2.16 Å, where As had 6 Mg at 2.61 to 2.71 Å (of which 2 Mg are now 3.59 Å away), and 4 Mg atoms have moved 0.6 to 0.7 Å off their sites. At a charge of 0, with one unpaired electron and 52% of the atoms' spin on one O, one Mg and one As, it has 4 Mg at 2.03 to 2.09 Å, where As had 6 Mg at 2.61 to 2.71 Å (of which 2 Mg are now 3.50 to 3.71 Å away), and lies 0.9 Å off the site. At a charge of −1, it has 4 Mg at 1.97 to 2.04 Å, where As had 6 Mg at 2.61 to 2.71 Å (of which 2 Mg are now 3.49 to 3.75 Å away), and lies 1.1 Å off the site, and 2 Mg atoms have moved 0.7 to 0.8 Å towards the defect's site.", "The charge 0 is stable by only 0.05 eV, which is within this method's error, so it may not be stable at all."], "on_the_method": {"known_error": "Twenty donors' levels were 0.13 eV from measured ones on average, but the eight deeper than 0.1 eV were 0.3 off and the worst 1.2."}}, "run_times": {"this_property": ["Our DFT code, r²SCAN single point (40 atoms, 3×3×3 k-mesh): 24 s on 4 vCPUs (Intel Xeon).", "Our DFT code, HSE06 single point (40 atoms, 2×2×2 k-mesh): 64 s on 32 vCPUs (Intel Xeon).", "Our DFT code, r²SCAN single point with band energies (40 atoms, 3×3×3 k-mesh, bands at 4 k-points): 10 s on 16 vCPUs (Intel Xeon).", "Our DFT code, r²SCAN DFPT Γ-point phonons, permittivity and Born charges with their ground state (40 atoms, 3×3×3 k-mesh, further k-points of its own for the field's response): 2.6 min on 16 vCPUs (AMD EPYC).", "pydefect, finite-size charge corrections, 13 runs: 2 to 3 s each on 4 vCPUs, summing to 33 s.", "Its runs, timed or not, include those on the perfect crystal, and the semilocal search for the defect's structures."]}}